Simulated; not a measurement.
{"title": "HF adding across the Si–N back bond (to *NH) of (*N)₂(*NH)SiH, on β-Si₃N₄(0001) with 6.0 Si–H and 6.0 NH per nm²", "sort": "addition across a back bond", "process": "chemical etching, by neutral molecules or atoms in a vacuum, with no ions, light or solvent", "equation": "(*N)₂(*NH)SiH + HF(g) → (*N)₂SiHF···*NH₂", "notation": "A star marks an atom that is bound to the rest of the solid, a dot a dangling bond, and (g) one molecule or atom in the gas.", "surface": "β-Si₃N₄(0001) with 6.0 Si–H and 6.0 NH per nm².", "molecules": ["HF, hydrogen fluoride"], "series": [{"series": "A molecule breaks one of a surface atom's bonds (the proton's relay: none; the surface: β-Si₃N₄(0001) with 6.0 Si–H and 6.0 NH per nm²; the site: 1; the bond: to *NH (a back bond); the atom's end groups: H; the atom's bonds to the solid: 3)", "what_changes": "the etchant", "here": "HF"}, {"series": "A molecule breaks one of a surface atom's bonds (the etchant: HF; the surface: β-Si₃N₄(0001) with 6.0 Si–H and 6.0 NH per nm²; the site: 1; the bond: to *NH (a back bond); the atom's end groups: H; the atom's bonds to the solid: 3)", "what_changes": "the proton's relay", "here": "none"}, {"series": "A molecule breaks one of a surface atom's bonds (the etchant: HF; the proton's relay: none; the surface: β-Si₃N₄(0001) with 6.0 Si–H and 6.0 NH per nm²; the site: 1; the atom's end groups: H; the atom's bonds to the solid: 3; the kind of bond: one to the solid)", "what_changes": "the bond", "here": "to *NH (a back bond)"}, {"series": "A molecule breaks one of a surface atom's bonds (the etchant: HF; the proton's relay: none; the atom's end groups: H; the atom's bonds to the solid: 3; the kind of bond: one to the solid)", "what_changes": "the surface and its site, and where an atom has unlike bonds the one that breaks", "here": "β-Si₃N₄(0001) with 6.0 Si–H and 6.0 NH per nm²; site 1; (*N)₂(*NH)SiH; bond to *NH (a back bond)"}], "method": {"slab": "The slab was cut from the bulk crystal, with five atomic planes. Its lowest layers are held at the bulk's places, and their cut bonds are capped with H. Its top was annealed with the learned potential PET-MAD-S 1.6, and r²SCAN+rVV10 then chose among several forms. For this record DFT relaxed all but the 60 held atoms of the slab's 141 (Si₄₅N₆₀H₃₆), in a periodic cell of 13.16 by 13.16 Å at 120° (1.50 nm²) that is 22.5 Å high. The cell's sides and the held atoms' places were set beforehand, with our DFT code, another plane-wave PAW code.", "dft": "Plane-wave PAW DFT in VASP 6.6.1, with a cutoff of 500 eV, the Γ point alone, Gaussian smearing of 0.01 eV and a dipole correction. Each gas is one molecule in a box, at the same cutoff. The PAW datasets are VASP's F_GW_new, H_GW, N_GW_new and Si, whose projectors are applied in real space on slabs. Structures were converged on r²SCAN+rVV10's own forces, to 0.03 eV/Å unless a doubt says otherwise, by our optimiser, in which a learned potential only chooses the next point. Each energy is then a single point from a fresh start, with its total moment held at a whole number. Where a closed shell on a slab had orbitals that polarise easily, or a narrow gap, a start with opposed moments was tried too, and a triplet if that won, if the gap was narrow or, in r²SCAN+rVV10, if one atom had filled and empty levels close together. A molecule with a small gap was tried at other total moments. Other methods began from r²SCAN+rVV10's moments, and on a slab kept an open shell's total. The lowest state is given, and that search can miss a lower one. The values in HSE06-D3(BJ), rev-vdW-DF2 and RPBE are such single points on r²SCAN+rVV10's structures, and not those methods' own minima or saddles. RPBE has no dispersion term, so can put a state that dispersion binds, as it does a large adsorbed molecule, far too high. Short launches in RPBE start each run, seed its spins, and print the charges of r²SCAN+rVV10's orbitals, which they then hold still. Their energies and forces, of which VASP can warn, aren't used. HSE06's exact exchange is on VASP's coarser grid (PRECFOCK = Fast), which by an estimate puts about 1% of such cases off by 0.02 to 0.05 eV, or over 10% of a small value.", "search": "Paths were searched with the potential PET-MAD (PET-MAD-S 1.6, learned from r²SCAN without spin), with D3(BJ) added. From 1 choice of reacting atoms it relaxed 95 poses with the bonds half made, tried to climb from 1 of them to saddles, and drove the bonds from 10 other starts, and found 11 paths, repeats included. 2 of the lowest paths were then tried in DFT. The record gives one that runs downhill from the gas if there is one, and otherwise the lowest, preferring those without side reactions. Each saddle has a negative curvature in DFT, and was followed down on both sides. A lower path, or another reaction altogether, may exist. Any barrier between the gas and the path's start wasn't searched for in DFT. Beside those counts, a second search from 21 new starts, with another learned potential, offered DFT one further path. The lowest product was also sought by a second search, from new starts. DFT also relaxed an adsorbed form that an earlier search had met on this surface, for this step or another. That gave the adsorbed complex.", "clusters": "A value “on a cluster” is the slab's in HSE06-D3(BJ), plus the named method's less HSE06-D3(BJ)'s on H10FN3Si2, which is cut from each structure around the reacting atoms, with H on its 7 cut bonds. A gas is its own cluster. Those runs are PySCF's, all-electron and scalar-relativistic (X2C), with density fitting and no counterpoise correction. The functionals are in x2c-TZVPPall with added diffuse functions, and the VV10 and rVV10 terms are evaluated on densities that were converged without them. CCSD(T) is on restricted Hartree–Fock orbitals in x2c-TZVPPall, with a frozen core, and without the empty natural orbitals that MP2 and HSE06 hardly fill. MP2 adds those orbitals and the step to x2c-QZVPPall with diffuse functions, without extrapolating. Whatever the cluster leaves out, such as most of a molecule's binding by dispersion, stays the hybrid's. As a test of the cut, the change from r²SCAN+rVV10 to HSE06-D3(BJ) in the barrier differs by 0.04 eV between cluster and slab, or 4% of that value. In six steps of deposition, ωB97M-V's values on a cluster lay a mean 0.07 eV (6%) from its values on the whole slab in our DFT code, mostly binding more, and 0.19 eV (25%) for one adsorption.", "zero_point_terms": "They are harmonic, from the vibrations of 9 atoms at and around the reacting bonds, with all the others held. DFT's are from central differences of 0.03 Å, which soften the turning of an X–H, so that a free H₂'s or HF's reads up to about 200i cm⁻¹. "}, "known_errors": ["Where 17 saddles from the same search were set against experiments, mostly for small molecules on silicon and metals, r²SCAN+rVV10's energy from the gas was off by 0.38 eV on average (70% of their mean size), and too low in 16. Against seven measured activation energies of eliminations from silanes, halodisilanes and germanes in the gas, r²SCAN+rVV10 with zero-point terms was off by 0.18 eV on average (8%), and missed our mark on the changes between like reactions (0.28 eV off, or about 100% of their mean size). On those molecules ωB97M-V (7%) and CCSD(T) (5%) met our marks. The highest step of one atom's removal didn't predict the measured activation energies of eight whole etches of Si and SiO₂, and missed our mark. Three of those, all by halogens or their atoms, had a stage for which no path to a stable product was found, and the other five were off by 0.8 eV on average (about 80%). These checks, and any counts of repeated searches, are from calculations in our DFT code, another code. The quickest 26 of 28 steps that were searched afresh in both codes had the same sort of outcome, though in one a search found only a part of the path. Their r²SCAN+rVV10 barriers and other energies differed by a mean 0.018 eV (under 2%), and by at most 0.05 eV but for two reaction energies (0.13 and 0.28 eV), whose searches probably found different products. The other 2 weren't compared.", "In a random 44 steps with a whole barrier, a harder search from another seed moved that by a mean 0.04 eV (3%), and lowered no highest saddle by over 0.05 eV, but in two it found only a barrier 0.3 or 0.5 eV (5 or 48%) higher. Of eight with a partial or stray path, it lowered one by 1.05 eV (75% of those barriers' mean). Of 11 with no barrier, it gave a saddle in one. ", "Energies are electronic ones, extrapolated to no smearing, with no zero-point, thermal or entropy terms and no spin–orbit coupling. They hold for this slab and coverage, and the slab's size wasn't varied for this case."], "doubts": ["The crystal's own narrow channels run straight through the slab, to its held back."], "reacting_bonds": {"mechanism_searched": "The reacting Si atom gains F, and its N gains H. The learned potential found no product in which those two stay apart, so they may keep a dative bond (···).", "site_and_mechanism": "directly", "bonds_to_form": ["Si85–F142", "N99–H143"], "bonds_to_break": ["F142–H143"], "bonds_free_to_break_or_stay": ["Si85–N99"]}, "outcome": "One saddle was found on the path.", "values": [{"quantity": "barrier", "definition": "The energy of the saddle less that of the adsorbed complex. The path itself starts 0.16 eV above the latter, and no barrier between those two was calculated.", "eV": {"r²SCAN+rVV10": 1.1, "CCSD(T) on a cluster": 1.27, "HSE06-D3(BJ)": 1.15, "rev-vdW-DF2": 1.02, "RPBE": 1.16, "ωB97M-V on a cluster": 1.16}, "agreement": "The slab's 3 methods with dispersion span 0.13 eV, or 12% of r²SCAN+rVV10's value.", "zero_point_term_to_add_eV": {"r²SCAN+rVV10": 0.02}}, {"quantity": "saddle's energy from the gas", "definition": "The energy of the saddle less that of the reactants apart. It's negative where the saddle lies below the gas's level.", "eV": {"r²SCAN+rVV10": 0.57, "CCSD(T) on a cluster": 0.83, "HSE06-D3(BJ)": 0.69, "rev-vdW-DF2": 0.55, "RPBE": 1.03, "ωB97M-V on a cluster": 0.7}, "agreement": "The slab's 3 methods with dispersion agree on the sign, and span 0.14 eV, or 25% of r²SCAN+rVV10's value. RPBE, without dispersion, has the same sign as r²SCAN+rVV10.", "zero_point_term_to_add_eV": {"r²SCAN+rVV10": 0.1}}, {"quantity": "reverse barrier", "definition": "The energy of the saddle less that of the path's end.", "eV": {"r²SCAN+rVV10": 0.59, "CCSD(T) on a cluster": 0.72, "HSE06-D3(BJ)": 0.61, "rev-vdW-DF2": 0.51, "RPBE": 0.61, "ωB97M-V on a cluster": 0.65}, "agreement": "The slab's 3 methods with dispersion span 0.10 eV, or 17% of r²SCAN+rVV10's value.", "zero_point_term_to_add_eV": {"r²SCAN+rVV10": -0.08}}, {"quantity": "adsorption energy", "definition": "The energy of the adsorbed complex less that of the reactants apart. It's negative where the gas binds, before it reacts. Only places near the reacting sites were searched.", "eV": {"r²SCAN+rVV10": -0.52, "CCSD(T) on a cluster": -0.44, "HSE06-D3(BJ)": -0.46, "rev-vdW-DF2": -0.48, "RPBE": -0.13, "ωB97M-V on a cluster": -0.46}, "agreement": "The slab's 3 methods with dispersion agree on the sign, and span 0.06 eV, or 12% of r²SCAN+rVV10's value. RPBE, without dispersion, has the same sign as r²SCAN+rVV10.", "zero_point_term_to_add_eV": {"r²SCAN+rVV10": 0.08}}, {"quantity": "reaction energy", "definition": "The energy of the path's end less that of the reactants apart. It's negative where the step releases energy. The product is the minimum in which this path ends, and may not be the lowest.", "eV": {"r²SCAN+rVV10": -0.01, "CCSD(T) on a cluster": 0.11, "HSE06-D3(BJ)": 0.08, "rev-vdW-DF2": 0.04, "RPBE": 0.42, "ωB97M-V on a cluster": 0.05}, "agreement": "The slab's 3 methods with dispersion lie on both sides of zero, and span 0.09 eV.", "zero_point_term_to_add_eV": {"r²SCAN+rVV10": 0.17}}], "rate_constants": {"about": "log₁₀ of rates in s⁻¹ over one saddle at one site, by harmonic transition-state theory. Each takes its method's energies, and r²SCAN+rVV10's quantum vibrations of the atoms that the zero-point terms cover, with those under 50 cm⁻¹ raised to that. The spread is that of the methods with dispersion. It isn't the whole error, since tunnelling, other paths, anharmonic motion and the other atoms' entropy are left out. None is given where a barrier is too low for the theory, or from a molecule that the method binds by under 3kT. They haven't been checked against measurements, and aren't rates of growth or etching.", "tables": [{"of": "From the gas over the saddle. It's for a free site and an ideal gas at 1 Torr, and holds while adsorbed molecules mostly desorb again. None is given where they would mostly fill the site.", "rates": [{"celsius": 25, "log10_per_second": {"r²SCAN+rVV10": -8.5, "CCSD(T) on a cluster": -12.9, "HSE06-D3(BJ)": -10.4, "rev-vdW-DF2": -8.0, "RPBE": -16.2, "ωB97M-V on a cluster": -10.7}, "spread_in_decades": 4.9}, {"celsius": 250, "log10_per_second": {"r²SCAN+rVV10": -3.9, "CCSD(T) on a cluster": -6.4, "HSE06-D3(BJ)": -5.0, "rev-vdW-DF2": -3.6, "RPBE": -8.3, "ωB97M-V on a cluster": -5.1}, "spread_in_decades": 2.8}, {"celsius": 600, "log10_per_second": {"r²SCAN+rVV10": -1.4, "CCSD(T) on a cluster": -2.9, "HSE06-D3(BJ)": -2.1, "rev-vdW-DF2": -1.2, "RPBE": -4.0, "ωB97M-V on a cluster": -2.2}, "spread_in_decades": 1.7}]}, {"of": "From the adsorbed complex over the saddle. The molecule can desorb instead, so this doesn't rank gases by how readily they react.", "rates": [{"celsius": 25, "log10_per_second": {"r²SCAN+rVV10": -6.6, "CCSD(T) on a cluster": -9.6, "HSE06-D3(BJ)": -7.6, "rev-vdW-DF2": -5.4, "RPBE": null, "ωB97M-V on a cluster": -7.8}, "spread_in_decades": 4.2}, {"celsius": 250, "log10_per_second": {"r²SCAN+rVV10": 1.4, "CCSD(T) on a cluster": -0.3, "HSE06-D3(BJ)": 0.9, "rev-vdW-DF2": 2.1, "RPBE": null, "ωB97M-V on a cluster": 0.8}, "spread_in_decades": 2.4}, {"celsius": 600, "log10_per_second": {"r²SCAN+rVV10": 5.6, "CCSD(T) on a cluster": 4.6, "HSE06-D3(BJ)": 5.3, "rev-vdW-DF2": 6.1, "RPBE": null, "ωB97M-V on a cluster": 5.3}, "spread_in_decades": 1.5}]}, {"of": "Backwards from the path's end over the saddle.", "rates": [{"celsius": 25, "log10_per_second": {"r²SCAN+rVV10": 3.9, "CCSD(T) on a cluster": 1.6, "HSE06-D3(BJ)": 3.6, "rev-vdW-DF2": 5.2, "RPBE": 3.5, "ωB97M-V on a cluster": 2.8}, "spread_in_decades": 3.6}, {"celsius": 250, "log10_per_second": {"r²SCAN+rVV10": 7.7, "CCSD(T) on a cluster": 6.4, "HSE06-D3(BJ)": 7.5, "rev-vdW-DF2": 8.5, "RPBE": 7.5, "ωB97M-V on a cluster": 7.1}, "spread_in_decades": 2.1}, {"celsius": 600, "log10_per_second": {"r²SCAN+rVV10": 9.8, "CCSD(T) on a cluster": 9.0, "HSE06-D3(BJ)": 9.7, "rev-vdW-DF2": 10.3, "RPBE": 9.6, "ωB97M-V on a cluster": 9.4}, "spread_in_decades": 1.3}]}]}, "notes": ["A separate search over sites and conformers found no product of this equation alone that lies more than 0.05 eV below this path's."], "states": {"about": "All of these are r²SCAN+rVV10's, unless a key names another method. An atom's number is its place in the cell, and a bonded neighbour is any atom within about 1.3 times the sum of the covalent radii, which at a saddle can be a mere contact. Energies count from the surface before the step, with any arriving gas far away. An imaginary wavenumber is from DFT's curvature along a direction that the optimiser's model gave, so its size is roughly a lower limit. Stiff vibrations are the harmonic ones above 1300 cm⁻¹, of the atoms around the reacting bonds alone. A slab's gap and edges are those of the whole thin slab at its k-points, surface states and underside included, so they aren't the material's own. Where a molecule has no bound empty level, its LUMO is a state of its box. The dipole is the whole cell's, and is positive where its positive end is on top. Bader's charges are from VASP's smooth valence density, in basins that critic2 found, and in tests lay up to 0.23 e from those of our DFT code (about 6% of Si's, and 10% of H's). ", "in_order": [{"state": "the surface before the step", "is": "a minimum", "lengths_Å": {"Si85–N99": 1.71}, "stiff_vibrations_per_cm": [2218, 3538], "bonded_neighbours_Å": {"Si85": "H133 1.48, N99 1.71, N94 1.73, N79 1.73", "N99": "H132 1.01, Si85 1.71, Si72 1.72"}, "bader_charges_e": {"Si85": 2.99, "N99": -1.99}, "gap_eV": {"r²SCAN+rVV10": 4.51, "HSE06-D3(BJ)": 4.91}, "band_edges_from_the_vacuum_eV": {"r²SCAN+rVV10": {"highest_filled": -5.15, "lowest_empty": -0.64}, "HSE06-D3(BJ)": {"highest_filled": -5.74, "lowest_empty": -0.83}}, "dipole_e_Å": -0.03, "angles_deg": {"Si85–N99–Si72": 128}}, {"state": "the arriving gas", "is": "a molecule of HF", "lengths_Å": {"F142–H143": 0.92}, "stiff_vibrations_per_cm": [4055], "bonded_neighbours_Å": {"F142": "H143 0.92", "H143": "F142 0.92"}, "bader_charges_e": {"F142": -0.77, "H143": 0.77}, "homo_lumo_gap_eV": {"r²SCAN+rVV10": 9.72, "HSE06-D3(BJ)": 10.73}}, {"state": "the adsorbed complex", "is": "a minimum off the path, the lowest that was found with the gas whole, which may lie at another site", "energy_eV": -0.52, "lengths_Å": {"F142–H143": 0.97, "H143–N100": 1.72, "H143–Si64": 2.69}, "stiff_vibrations_per_cm": [2289, 3029, 3545], "bonded_neighbours_Å": {"Si64": "N73 1.72, N77 1.73, N58 1.74, N100 1.76", "N100": "H124 1.02, Si88 1.76, Si64 1.76", "F142": "H143 0.97", "H143": "F142 0.97"}, "bader_charges_e": {"Si64": 3.09, "N100": -1.96, "F142": -0.81, "H143": 0.73, "sum over the atoms from the gas": -0.08}, "gap_eV": {"r²SCAN+rVV10": 4.55, "HSE06-D3(BJ)": 4.96}, "dipole_e_Å": -0.29}, {"state": "the path's start", "is": "a minimum", "energy_eV": -0.36, "lengths_Å": {"Si85–F142": 3.29, "N99–H143": 1.99, "F142–H143": 0.94, "Si85–N99": 1.74}}, {"state": "the saddle", "is": "a saddle", "energy_eV": 0.57, "lengths_Å": {"Si85–F142": 2.22, "N99–H143": 1.07, "F142–H143": 1.47, "Si85–N99": 1.87}, "angles_deg": {"H143–F142–Si85": 68, "N99–Si85–F142": 69, "F142–H143–N99": 133, "Si85–N99–H143": 90}, "imaginary_wavenumber_per_cm": 281, "stiff_vibrations_per_cm": [1536, 2240, 2618, 3420], "bonded_neighbours_Å": {"Si85": "H133 1.47, N79 1.74, N94 1.75, N99 1.87, F142 2.22", "N99": "H132 1.02, H143 1.07, Si72 1.80, Si85 1.87", "F142": "Si85 2.22", "H143": "N99 1.07"}, "bader_charges_e": {"Si85": 2.97, "N99": -1.85, "F142": -0.82, "H143": 0.58, "sum over the atoms from the gas": -0.24}, "gap_eV": {"r²SCAN+rVV10": 4.54, "HSE06-D3(BJ)": 4.97}, "dipole_e_Å": -0.31}, {"state": "the path's end", "is": "a minimum", "energy_eV": -0.01, "lengths_Å": {"Si85–F142": 1.68, "N99–H143": 1.02, "F142–H143": 2.12, "Si85–N99": 2.0}, "stiff_vibrations_per_cm": [1567, 2140, 3383, 3427], "bonded_neighbours_Å": {"Si85": "H133 1.49, F142 1.68, N94 1.74, N79 1.82, N99 2.00", "N99": "H132 1.02, H143 1.02, Si72 1.78, Si85 2.00", "F142": "Si85 1.68", "H143": "N99 1.02"}, "bader_charges_e": {"Si85": 3.05, "N99": -1.7, "F142": -0.87, "H143": 0.47, "sum over the atoms from the gas": -0.4}, "gap_eV": {"r²SCAN+rVV10": 4.57, "HSE06-D3(BJ)": 4.97}, "dipole_e_Å": -0.3}]}, "structures": {"about": "Positions in Å of the reacting groups and the atoms that hold them, with the vacuum along +z. The minima and saddles are r²SCAN+rVV10's. The slab is periodic in its plane, so two bonded atoms may be printed a cell apart.", "the path's start": "Si72 -1.16 2.39 11.57; N79 1.99 1.39 11.52; Si85 1.60 2.21 12.99; N94 2.19 3.82 13.15; N99 -0.14 2.29 12.99; H132 -0.52 2.86 13.74; H133 2.10 1.42 14.14; F142 -0.06 0.26 15.05; H143 -0.18 0.78 14.28", "the saddle": "Si72 -1.20 2.43 11.52; N79 1.93 1.35 11.57; Si85 1.65 2.13 13.10; N94 2.17 3.79 13.14; N99 -0.19 2.45 13.01; H132 -0.48 3.25 13.58; H133 2.50 1.54 14.14; F142 0.51 0.57 14.20; H143 -0.37 1.57 13.60", "the path's end": "Si72 -1.20 2.42 11.49; N79 1.92 1.37 11.58; Si85 1.77 2.07 13.26; N94 2.23 3.75 13.18; N99 -0.19 2.32 12.96; H132 -0.46 3.05 13.62; H133 2.93 1.28 13.75; F142 1.12 1.80 14.79; H143 -0.49 1.48 13.45"}, "run_times": ["search for the lowest product with the learned potential PET-MAD and D3(BJ), 2 runs (143 atoms): 434 to 464 s each on 16 vCPUs (AMD EPYC).", "search for the step's paths with the learned potential PET-MAD and D3(BJ) (143 atoms): 1,248 s on 16 vCPUs (AMD EPYC).", "starts for a second search with the learned potential PET-MAD and D3(BJ) (143 atoms): 674 s on 8 vCPUs (AMD EPYC).", "searches for saddles and their ends with a learned potential, and not DFT (143 atoms): 19 s on one shared H100.", "single points on a second search's paths with the learned potential PET-MAD and D3(BJ) (143 atoms): 37 s on 4 vCPUs (Intel Xeon).", "first guesses at the step's saddles with the learned potential PET-MAD and D3(BJ) (143 atoms): 370 s on 16 vCPUs (Intel Xeon).", "relaxations with a learned potential, and not DFT (143 atoms): 48 s on one shared H100.", "checks of the proposed structures with the learned potential PET-MAD and D3(BJ) (143 atoms): 28 s on 8 vCPUs (Intel Xeon).", "single points of a molecule or a capped cluster in HSE06-D3(BJ), ωB97M-V, r²SCAN+rVV10, in a triple-zeta basis, in PySCF, 5 runs (2 to 16 atoms): 10 to 102 s each on 8 vCPUs (AMD EPYC, Intel Xeon).", "CCSD(T) of a molecule or a capped cluster in a triple-zeta basis, with MP2 in a quadruple-zeta one, in PySCF, 5 runs (2 to 16 atoms): 10 to 218 s each on 8 vCPUs (AMD EPYC, Intel Xeon)."]}